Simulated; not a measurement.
{"formula": "La2O3", "space_group": "Ia-3", "property": "quasiparticle band gap", "method": {"name": "G₀W₀ from r²SCAN with the DFT code's correction for the incomplete basis and the self-energy's off-diagonal terms, without phonons or spin–orbit coupling, but for the values that name the coupling", "program": "The DFT code, with the basis correction and the off-diagonal terms from", "known_error": "In our tests on 3 compounds of La or Th, G₀W₀ from r²SCAN with the basis correction and the off-diagonal terms missed 3 measured band gaps by 0.4 eV on average (by 7% in the median) and by 0.6 at worst, and was always too wide. Spin–orbit coupling was included in those tests."}, "notes": ["For the gap with spin–orbit coupling, each band edge is moved as the coupling moves it in r²SCAN.", "Excitons absorb light below this gap: by some tens of meV in a covalent semiconductor, by up to several tenths of an eV in an oxide, and by 1 to 4 eV where molecular ions or separate groups, such as NO₂⁻ or VO₄³⁻, hold them."], "structure": {"cell": {"a": 11.379}, "sites": [["La", "8a", 0, 0, 0], ["La", "24d", 0.2789, 0, 0.25], ["O", "48e", 0.102, 0.1393, 0.6285]], "relaxed_in": "r²SCAN", "starting_structure": "a calculated one from the Materials Project"}, "values": {"band_gap_eV": 5.28, "gap_type": "indirect", "valence_top_at": "H", "conduction_bottom_at": "Γ", "least_direct_gap_eV": 5.44, "least_direct_gap_at": "Γ", "numerical_error_eV": 0.26, "quasiparticle_weight_at_valence_top": 0.76, "quasiparticle_weight_at_conduction_bottom": 0.83, "gap_between_the_same_states_in_r²SCAN_eV": 3.88, "gap_between_the_same_states_with_bare_exchange_eV": 13.1, "band_gap_with_spin_orbit_eV": 5.27, "least_direct_gap_with_spin_orbit_eV": 5.38}, "measured": ["Measured on La2O3 (C-form, Ia-3): optical gap 5.6 eV (film, onset of strong absorption, UV absorption edge)."], "ground_state": {"method": "r²SCAN", "program": "dft", "energy_above_hull_meV_per_atom": 0, "band_gap_eV": 3.88, "magnetic_order": "none"}, "notes_on_the_results": {"notes": ["On 8 k-points, with the screening and the empty bands cut off at 100 eV, G₀W₀'s gap is an unconverged 4.91 eV between the two states that form the edges with the basis correction, but before the bands mix. Extrapolating the mesh, from 2 and 8 points, changes that by +0.01 eV. The DFT code's own correction for the incomplete basis, taken from two further runs on that finer mesh, one without it and one with it and with the program's own choice of bands and screening cutoff, changes it by +0.50 eV. The self-energy's off-diagonal terms, which let the bands mix, are from one more run on that mesh, with more bands, and change the gap by −0.13 eV. The numerical error is about ±0.26 eV, mostly from the basis. The basis's share of that error isn't measured for this crystal, but is taken as 40% of the correction, and at least 0.25 eV. That of the mixing is taken as 1% of the gap.", "r²SCAN can mix the empty f levels of La with the d levels, which the off-diagonal terms can undo.", "The weights Z, the gaps between the same states and any remark on the bands' order are for the states before they mix.", "The compact f levels of La converge very slowly with the basis in GW, so where they form a band edge, the gap rests on the DFT code's correction for that basis, and may be off by a few tenths of an eV.", "Spin–orbit coupling changes r²SCAN's gap by under 0.02 eV.", "The quasiparticle equation is linearised, but for the off-diagonal terms' effect, which is the difference between its roots with and without them. The weights Z are from the runs without the basis correction.", "The DFT code gives the quasiparticle levels and their correction for the basis, and our own scripts extrapolate them in k-points and interpolate them onto a denser mesh of k-points."]}, "run_times": {"this_property": ["G₀W₀@r²SCAN quasiparticle energies with their ground state (40 atoms, 2 k-points, 1,833 bands, 100 eV screening cutoff): 2.2 min on 4 vCPUs (AMD EPYC).", "G₀W₀@r²SCAN quasiparticle energies with their ground state (40 atoms, 2×2×2 k-mesh, 1,833 bands, 100 eV screening cutoff): 2.6 min on 16 vCPUs (AMD EPYC).", "G₀W₀@r²SCAN quasiparticle energies without the basis correction, with their ground state (40 atoms, 2×2×2 k-mesh, 1,833 bands, 100 eV screening cutoff): 63 s on 16 vCPUs (Intel Xeon).", "G₀W₀@r²SCAN quasiparticle energies with the basis correction, with their ground state (40 atoms, 2×2×2 k-mesh, 1,260 bands, 101 eV screening cutoff): 61 s on 16 vCPUs (Intel Xeon).", "G₀W₀@r²SCAN quasiparticle energies with the basis correction and off-diagonal terms, with their ground state (40 atoms, 2×2×2 k-mesh, 1,570 bands, 101 eV screening cutoff): 5.3 min on 16 vCPUs (Intel Xeon).", "r²SCAN+SOC single point with band energies (40 atoms, 3×3×3 k-mesh, with a search for the band edges over many further k-points): 45 s on 16 vCPUs (AMD EPYC).", "Together these used 3.0 vCPU-hours."]}}